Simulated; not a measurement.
{"material": "amorphous Ge₄₀Si₈Se₅₂", "family": "selector and phase-change alloys", "design": {"base": "Se", "second": "Si", "second_percent": 8, "third": "Ge", "third_percent": 40, "fourth": null, "fourth_percent": 0}, "nominal_atomic_percent": {"Ge": 40.0, "Se": 52.0, "Si": 8.0}, "method": "One cell of this glass, which learned potentials quenched from the melt and DFT then relaxed. One cell's values scatter about the glass's. The melts were cooled under a load, which was chosen to bring six trial glasses near their measured densities. So fast a quench leaves more disorder than a real glass has, and the composition may really crystallise or unmix. The cells were relaxed in r²SCAN+rVV10 at one k-point, without spin, first by VASP and then more tightly by our DFT code, which moved this cell's atoms by up to 0.36 Å. The density, the neighbours, the spectrum and HSE06's levels are our DFT code's, of the cells as it left them. The moduli, the formation energy and any dielectric constant are VASP's, of the cells as VASP had left them. A cell counts as relaxed if no force is over 0.15 eV/Å. A learned potential proposes how the ions follow a strain or a field, and directions in which it slides are pinned. That can leave one cell's modulus a fifth too high. The moduli are Voigt's averages, an upper bound. Neighbours are counted within 0.4 Å of the sum of their covalent radii but not across four-membered rings, and their means are over the atoms. The mean bond length averages each kind of bond's median. The formation energy is from the elements' crystals and molecules, whose runs had their own cutoff and k-meshes, with no correction. The electrons' responses are plain r²SCAN's. The spectrum is our DFT code's, of independent electrons on a 2×2×2 mesh, with the empty bands raised by HSE06's shift. Tauc's line is fitted where α is 100,000 to 400,000 per cm. The index is at 1550 nm, from that spectrum alone. The index leaves out the defects' absorption, below the Tauc gap or under 0.25 eV in r²SCAN. From that cut up to the foot of the range of Tauc's fit, or to 0.2 eV above the cut if that is higher, ε₂ is capped by a curve of Tauc's form, (1 − cut/E)², which is scaled to meet the spectrum there, so that ε₂ falls to zero with no step. That shape is a choice. The cut, and the share of ε₂ that the cap keeps, are the whole glass's. A nearly gapless cell's index can be a fifth from the others'. In plain r²SCAN this cell's gap is 0.32 eV at Γ, but 0.04 eV on the spectrum's mesh, so a gap at Γ overstates its band gap.", "check_against_measurements": {"summary": "Against measurements on chalcogenide films and glasses, this method's mean error, and its root-mean-square error in a change, were: density 3% low and 4% (32 cases, and 1 with no value); Young's modulus 14% low and 20% (32 cases); index 7% high and 11% (18 cases); dielectric constant κ 4% high and 24% (8 cases, and 2 with no value); Tauc gap 22% low and 29% (27 cases). Over amorphous materials of all sorts, they were 1% high and 2% for 50 bond lengths, and 1% high and 13% for 53 coordination numbers. Between like materials the Tauc gap did no better than predicting no change. There were too few cases to judge dielectric constant κ. No formation energy or thermal conductivity was compared. The check didn't have the cap on the spectrum, or our DFT code's relaxation, spectra and levels, so the errors with those are untested.", "properties": {"density": {"bar": "met", "least_change_taken_as_resolved": "10%"}, "Young's modulus": {"bar": "missed, with an error in a change of 20%, against a bar of 13% and 44% for predicting no change", "least_change_taken_as_resolved": "22%"}, "refractive index": {"bar": "missed, with an error in a change of 11%, against a bar of 3.5% and 22% for predicting no change", "least_change_taken_as_resolved": "13%"}, "mean bond length": {"bar": "missed, with an error in a change of 2.7% among films, against a bar of 2% and 22% for predicting no change", "least_change_taken_as_resolved": "4%"}, "mean coordination number": {"bar": "missed, with an error in a change of 13% (15% among films), against a bar of 10% and 69% for predicting no change", "least_change_taken_as_resolved": "17%"}}, "failed": {"Tauc gap, between like materials": "an error in a change of 29%, against a bar of 9% and 24% for predicting no change"}}, "atoms_in_the_cell": {"Ge": 40, "Se": 52, "Si": 8}, "density_g_per_cm3": 4.56, "youngs_modulus_gpa": null, "mean_coordination": 2.96, "mean_bond_length_angstrom": 2.454, "formation_energy_ev_per_atom": -0.168, "refractive_index": 3.143, "tauc_gap_ev": 1.023, "bulk_modulus_gpa": null, "shear_modulus_gpa": null, "hse06_gap_between_levels_at_gamma_ev": 0.488, "failures": ["It gave no response to a field. As VASP had left it, its gap in r²SCAN is under 0.25 eV, which is too narrow for a finite field."], "structure_from_the_learned_potential": {"cubic_cell_side_angstrom": 13.814, "positions_angstrom": {"Ge": [[5.271, 10.598, 2.964], [4.622, 0.611, 0.283], [6.118, 12.046, 9.339], [3.604, 12.278, 9.531], [7.059, 10.172, 10.782], [2.249, 12.32, 2.489], [1.534, 6.329, 1.721], [13.666, 0.383, 5.413], [9.274, 4.297, 10.615], [3.586, 3.633, 12.045], [6.189, 1.219, 7.377], [6.942, 2.948, 10.96], [9.227, 9.304, 4.04], [5.281, 4.035, 3.897], [5.981, 9.25, 12.912], [6.35, 4.463, 0.284], [6.102, 12.995, 3.421], [2.686, 11.232, 11.694], [3.421, 11.735, 5.921], [4.199, 1.739, 8.827], [5.668, 9.014, 7.038], [7.221, 9.189, 2.531], [0.431, 7.826, 8.362], [11.482, 9.096, 7.183], [12.252, 3.526, 4.414], [7.261, 0.503, 0.311], [5.547, 13.028, 5.927], [1.228, 12.134, 4.784], [8.579, 4.215, 2.591], [0.314, 6.991, 10.691], [13.408, 11.386, 13.51], [9.785, 13.194, 7.933], [7.848, 3.094, 6.368], [9.25, 8.125, 9.368], [11.41, 2.659, 7.847], [2.001, 7.85, 12.337], [13.706, 1.709, 0.164], [1.35, 9.567, 0.176], [0.692, 9.68, 5.361], [3.455, 10.527, 1.234]], "Se": [[3.922, 4.116, 8.791], [0.019, 5.012, 0.421], [6.82, 11.301, 7.142], [0.441, 1.542, 11.518], [0.394, 4.694, 10.043], [4.286, 3.072, 0.698], [9.818, 4.552, 8.315], [5.675, 5.028, 11.684], [3.291, 6.557, 0.084], [3.411, 9.009, 10.852], [11.379, 4.245, 11.978], [1.018, 13.209, 0.508], [0.712, 3.74, 6.658], [7.965, 2.666, 13.263], [6.675, 8.228, 9.382], [10.791, 0.936, 9.82], [12.448, 6.836, 7.234], [9.32, 5.502, 4.555], [3.907, 0.266, 2.722], [2.59, 5.743, 3.817], [10.528, 6.809, 0.923], [12.125, 7.982, 11.506], [8.339, 12.881, 12.479], [9.399, 10.347, 10.457], [7.404, 0.254, 9.271], [8.03, 9.662, 0.393], [4.103, 9.632, 4.793], [0.478, 8.447, 2.098], [5.808, 5.374, 6.036], [11.23, 11.029, 0.715], [6.328, 6.959, 2.783], [2.52, 6.965, 7.61], [13.76, 10.096, 7.869], [3.819, 2.537, 5.235], [8.778, 6.651, 11.542], [4.723, 11.533, 13.237], [11.357, 0.84, 13.254], [8.009, 8.314, 6.006], [9.156, 11.668, 4.734], [12.269, 13.367, 3.502], [2.377, 0.251, 8.448], [12.175, 12.548, 6.953], [9.804, 1.371, 6.362], [12.693, 5.931, 3.827], [4.597, 1.403, 11.22], [8.974, 0.021, 1.971], [0.561, 2.496, 3.384], [3.231, 10.484, 7.966], [12.914, 11.843, 11.173], [7.307, 2.405, 3.951], [12.114, 9.66, 4.63], [11.01, 3.228, 2.134]], "Si": [[10.026, 12.895, 0.21], [12.002, 5.295, 1.799], [12.436, 0.255, 11.285], [11.404, 11.856, 4.925], [7.306, 6.498, 4.808], [10.838, 6.358, 12.497], [1.862, 4.893, 8.262], [1.958, 3.686, 4.705]]}}, "structure_relaxed_by_dft": {"cubic_cell_side_angstrom": 13.812, "positions_angstrom": {"Ge": [[5.285, 10.547, 2.816], [4.501, 0.652, 0.295], [6.053, 12.048, 9.305], [3.551, 12.169, 9.44], [6.969, 10.194, 10.754], [2.161, 12.193, 2.405], [1.566, 6.317, 1.723], [0.065, 0.366, 5.362], [9.262, 4.343, 10.827], [3.591, 3.501, 11.741], [6.165, 1.226, 7.283], [7.284, 2.763, 11.329], [9.274, 9.535, 4.048], [5.391, 4.173, 3.859], [5.953, 9.233, 12.885], [6.107, 4.557, 0.26], [5.891, 12.946, 3.347], [2.687, 11.191, 11.661], [3.467, 11.504, 5.84], [4.133, 1.585, 8.745], [5.794, 9.062, 7.03], [7.321, 9.269, 2.433], [0.409, 7.85, 8.376], [11.547, 9.327, 7.163], [12.351, 3.409, 4.346], [7.173, 0.509, 0.419], [5.49, 12.992, 5.876], [1.243, 11.957, 4.74], [8.653, 4.283, 2.714], [0.298, 6.964, 10.671], [13.369, 11.383, 13.489], [9.755, 13.203, 7.99], [7.846, 3.129, 6.413], [9.166, 8.081, 9.409], [11.368, 2.664, 7.989], [1.979, 7.777, 12.325], [13.569, 1.688, 0.269], [1.28, 9.54, 0.1], [0.722, 9.506, 5.285], [3.421, 10.474, 1.135]], "Se": [[3.833, 3.987, 8.804], [0.04, 5.014, 0.419], [6.851, 11.34, 7.105], [0.342, 1.597, 11.612], [0.239, 4.685, 9.937], [4.1, 3.048, 0.607], [9.794, 4.571, 8.537], [5.778, 4.786, 11.55], [3.322, 6.57, 0.096], [3.373, 8.975, 10.843], [11.377, 4.319, 12.143], [1.009, 13.213, 0.45], [0.713, 3.683, 6.579], [7.95, 2.799, 13.778], [6.562, 8.184, 9.386], [10.701, 0.964, 9.896], [12.338, 6.995, 7.269], [9.402, 5.406, 4.814], [3.726, 0.211, 2.751], [2.652, 5.801, 3.814], [10.586, 6.895, 1.022], [12.137, 8.028, 11.529], [8.244, 12.995, 12.442], [9.311, 10.354, 10.433], [7.369, 0.234, 9.191], [8.087, 9.638, 0.258], [4.354, 9.473, 4.757], [0.468, 8.433, 2.078], [5.811, 5.587, 6.021], [11.199, 11.009, 0.667], [6.663, 6.978, 2.728], [2.481, 6.906, 7.618], [0.097, 10.147, 7.8], [3.939, 2.649, 5.166], [8.745, 6.692, 11.663], [4.728, 11.559, 13.187], [11.227, 0.854, 13.308], [8.132, 8.455, 5.966], [9.238, 11.838, 4.879], [12.317, 13.532, 3.468], [2.348, 0.07, 8.204], [12.307, 12.706, 6.954], [9.768, 1.404, 6.432], [12.728, 5.886, 3.878], [4.404, 1.167, 11.122], [8.867, 13.617, 2.027], [0.725, 2.524, 3.264], [3.365, 10.243, 7.909], [12.861, 11.874, 11.169], [7.336, 2.438, 3.991], [12.125, 9.811, 4.559], [11.023, 3.242, 2.13]], "Si": [[9.917, 12.848, 0.189], [12.034, 5.31, 1.836], [12.357, 0.288, 11.357], [11.502, 12.039, 4.936], [7.456, 6.56, 4.855], [10.846, 6.454, 12.593], [1.79, 4.838, 8.223], [2.029, 3.719, 4.664]]}}, "structure_as_vasp_had_left_it": {"cubic_cell_side_angstrom": 13.812, "positions_angstrom": {"Ge": [[5.317, 10.602, 2.804], [4.477, 0.677, 0.303], [6.061, 12.003, 9.31], [3.561, 12.162, 9.462], [6.97, 10.142, 10.746], [2.164, 12.202, 2.418], [1.539, 6.302, 1.74], [0.037, 0.427, 5.364], [9.306, 4.343, 10.715], [3.602, 3.576, 11.859], [6.199, 1.234, 7.377], [7.128, 2.916, 11.037], [9.32, 9.475, 3.99], [5.372, 4.161, 3.91], [5.931, 9.218, 12.89], [6.297, 4.539, 0.265], [5.897, 13.008, 3.384], [2.675, 11.174, 11.669], [3.487, 11.563, 5.867], [4.153, 1.618, 8.808], [5.828, 9.049, 6.987], [7.316, 9.265, 2.432], [0.421, 7.876, 8.393], [11.558, 9.357, 7.16], [12.323, 3.389, 4.35], [7.148, 0.48, 0.284], [5.517, 13.042, 5.923], [1.254, 12.018, 4.769], [8.558, 4.161, 2.642], [0.297, 6.966, 10.682], [13.359, 11.372, 13.52], [9.76, 13.162, 8.024], [7.863, 3.105, 6.478], [9.204, 8.078, 9.368], [11.43, 2.577, 7.946], [1.979, 7.766, 12.341], [13.555, 1.678, 0.29], [1.281, 9.534, 0.118], [0.759, 9.554, 5.327], [3.433, 10.476, 1.149]], "Se": [[3.817, 4.01, 8.877], [0.005, 5.003, 0.428], [6.884, 11.347, 7.101], [0.337, 1.584, 11.63], [0.222, 4.689, 9.946], [4.228, 3.089, 0.689], [9.982, 4.585, 8.452], [5.719, 4.947, 11.599], [3.3, 6.533, 0.113], [3.374, 8.958, 10.846], [11.373, 4.3, 12.143], [1.012, 13.208, 0.457], [0.698, 3.69, 6.602], [7.967, 2.704, 13.433], [6.592, 8.15, 9.347], [10.709, 0.949, 9.91], [12.37, 7.03, 7.244], [9.347, 5.434, 4.611], [3.712, 0.231, 2.783], [2.634, 5.794, 3.835], [10.533, 6.866, 1.01], [12.144, 8.026, 11.557], [8.264, 12.874, 12.423], [9.315, 10.34, 10.42], [7.381, 0.195, 9.281], [8.076, 9.594, 0.242], [4.358, 9.546, 4.746], [0.46, 8.427, 2.094], [5.82, 5.585, 6.061], [11.191, 10.995, 0.717], [6.504, 7.02, 2.735], [2.489, 6.91, 7.631], [0.101, 10.183, 7.839], [3.914, 2.648, 5.222], [8.77, 6.689, 11.607], [4.714, 11.57, 13.181], [11.216, 0.827, 13.32], [8.155, 8.417, 5.936], [9.236, 11.805, 4.799], [12.31, 13.554, 3.467], [2.36, 0.111, 8.292], [12.288, 12.71, 6.953], [9.744, 1.351, 6.439], [12.7, 5.866, 3.877], [4.513, 1.252, 11.196], [8.793, 13.662, 1.981], [0.721, 2.516, 3.278], [3.373, 10.263, 7.911], [12.845, 11.851, 11.196], [7.303, 2.391, 4.063], [12.176, 9.837, 4.565], [10.988, 3.217, 2.122]], "Si": [[9.908, 12.819, 0.203], [11.989, 5.294, 1.835], [12.355, 0.267, 11.376], [11.492, 12.044, 4.923], [7.4, 6.563, 4.807], [10.841, 6.434, 12.583], [1.781, 4.85, 8.243], [2.013, 3.719, 4.69]]}}, "notes_on_the_results": {"why_null": "Values of youngs_modulus_gpa, bulk_modulus_gpa and shear_modulus_gpa that aren't known to be sound are left out."}, "run_times": ["melt and quench on a learned NEP in LAMMPS, and an anneal on PET-MAD-S 1.6, 6 runs (100 atoms): 733 to 1,246 s each on 4 vCPUs (AMD EPYC, Intel Xeon).", "r²SCAN+rVV10 relaxation in our DFT code, 6 runs (100 atoms): 64 to 173 s each on 8 vCPUs (AMD EPYC).", "r²SCAN optical spectrum and HSE06 levels in our DFT code, 6 runs (100 atoms): 104 to 240 s each on 16 vCPUs (AMD EPYC, Intel Xeon)."]}